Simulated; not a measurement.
{"formula": "TlNdS2", "space_group": "R-3m", "property": "Seebeck coefficient against doping and temperature", "of": {"carriers": "electrons"}, "method": {"name": "Boltzmann equation at a constant relaxation time, on HSE06's bands without spin–orbit coupling, as our own script fitted them to its levels and r²SCAN's", "program": "Our DFT code and BoltzTraP2 26.3.1", "known_error": "In our only tests with gaps over 1 eV in r²SCAN, on three oxides and TiCoSb, whose gaps reach 2.2 eV, it fell short of all 14 measured coefficients, typically by a third. Those tests were with spin–orbit coupling."}, "notes": ["BoltzTraP2 interpolated the bands from 433 k-points that symmetry leaves distinct, and misses further points near the edges by about 1 meV.", "Each mass is that of one parabolic band with as many electrons and the same conductivity or Seebeck coefficient.", "The values without an axis are for grains of all orientations side by side.", "While one sign of carrier conducts, the coefficient depends on how the relaxation time changes with energy, and not on its length. The second set of values has scattering in proportion to the density of states, which in doped crystals missed measurements by more, nearly always falling short, and sometimes had the wrong sign.", "Doping only moves the Fermi level in the static crystal's bands, which is crude at 10²¹ per cm³. Phonon drag and polarons are left out, and whether the crystal can be so doped or so heated isn't calculated.", "The remaining notes are on the crystal's structure and ground state.", "Nd is calculated as trivalent, with its 4f electrons held in the core, so their moment and levels are left out. Its PAW file is pslibrary's, regenerated with an added f projector that was set by agreement with VASP.", "The gap in r²SCAN+rVV10 is typically 20 to 30% too narrow, by our tests.", "The ground state's values with spin–orbit coupling are our DFT code's without it, plus the changes that VASP finds in r²SCAN, since our DFT code can't add it with our PAW files that hold 4f electrons in the core."], "caution": "Some of these results are doubtful; see the notes after them.", "structure": {"cell": {"a": 4.145, "c": 22.288}, "sites": [["Tl", "3a", 0, 0, 0], ["Nd", "3b", 0, 0, 0.5], ["S", "6c", 0, 0, 0.2358]], "relaxed_in": "r²SCAN+rVV10", "starting_structure": "a calculated one from the Materials Project"}, "values": {"net_doping_per_cm3": [1e+18, 1e+19, 1e+20, 1e+21], "seebeck_coefficient_microvolt_per_K": {"300 K": [-625, -428, -236, -79], "600 K": [-711, -513, -317, -132], "900 K": [-757, -559, -361, -170]}, "seebeck_coefficient_with_scattering_by_density_of_states_microvolt_per_K": {"300 K": [-566, -370, -184, -67], "600 K": [-670, -472, -278, -112], "900 K": [-721, -523, -326, -141]}, "seebeck_coefficient_by_axis_microvolt_per_K": {"a": {"300 K": [-628, -430, -239, -81], "600 K": [-714, -516, -319, -133], "900 K": [-758, -559, -362, -169]}, "c": {"300 K": [-587, -389, -194, -31], "600 K": [-660, -462, -265, -97], "900 K": [-746, -549, -354, -207]}}, "conductivity_over_relaxation_time_1e18_per_ohm_m_s": {"300 K": [0.034, 0.34, 3.4, 32], "600 K": [0.032, 0.32, 3.2, 31], "900 K": [0.031, 0.31, 3.1, 30]}, "conductivity_over_relaxation_time_by_axis_1e18_per_ohm_m_s": {"a": {"300 K": [0.048, 0.48, 4.8, 46], "600 K": [0.047, 0.47, 4.7, 45], "900 K": [0.045, 0.45, 4.5, 43]}, "c": {"300 K": [0.0062, 0.061, 0.57, 2.8], "600 K": [0.004, 0.039, 0.38, 2.5], "900 K": [0.0032, 0.032, 0.31, 2.6]}}, "fermi_level_above_the_conduction_band_bottom_eV": {"300 K": [-0.12, -0.06, 0.01, 0.12], "600 K": [-0.3, -0.18, -0.06, 0.11], "900 K": [-0.5, -0.32, -0.14, 0.08]}, "conductivity_mass_in_electron_masses": {"300 K": [0.82, 0.82, 0.83, 0.88], "600 K": [0.87, 0.87, 0.87, 0.91], "900 K": [0.91, 0.91, 0.91, 0.95]}, "seebeck_mass_in_electron_masses": {"300 K": [2.8, 2.8, 2.8, 2.8], "600 K": [2.7, 2.7, 2.7, 2.5], "900 K": [2.6, 2.6, 2.6, 2.5]}, "highest_power_factor_over_relaxation_time_1e10_W_per_m_K2_s": {"300 K": 24, "600 K": 55, "900 K": 86}, "doping_at_that_power_factor_per_cm3": {"300 K": 4e+20, "600 K": 7e+20, "900 K": 1e+21}, "seebeck_coefficient_at_that_power_factor_microvolt_per_K": {"300 K": -136, "600 K": -158, "900 K": -170}, "gap_of_these_bands_eV": 2.16}, "ground_state": {"method": "r²SCAN+rVV10", "program": "our DFT code", "energy_above_hull_meV_per_atom": 0, "magnetic_order_without_4f_moments": "none"}, "notes_on_the_results": {"notes": ["The bands are r²SCAN's, corrected by a fit to HSE06's own levels at 56 k-points. Near the edges the fit misses a point that is left out of it by about 1 meV, on average.", "The bands have a gap of 2.16 eV, against a gap of 1.78 eV in r²SCAN. The 4f electrons of Nd are held in the core. That leaves out their moments, which would scatter the carriers, and their levels, which may lie in the gap and trap them.", "Within 0.3 eV of their bottom, the conduction bands have minima at the zone-boundary point k = (0, 0.5, 1) (3 valleys). Here k is in the reciprocal axes of the conventional cell. Valleys with a barrier of under 15 meV between them count as one.", "These bands leave out spin–orbit coupling, which our DFT code can't give with the PAW files that we made to hold 4f in the core. It would change the coefficient wherever it splits or moves a band's edge. In VASP's r²SCAN, the bands have a gap of 1.79 eV with it, and a gap of 1.80 eV without.", "The highest power factor is sought among the dopings of 10¹⁷ to 10²¹ per cm³ that give the coefficient the carriers' own sign, and leave the Fermi level within 0.5 eV of the gap. At 900 K it is still rising at one of those limits."]}, "run_times": {"this_property": ["Our DFT code, r²SCAN single point, 2 runs (4 atoms): 5 s (100 k-points) and 6 s (392 k-points) on 4 vCPUs (AMD EPYC).", "Our DFT code, r²SCAN single point with band energies, 8 runs (4 atoms, 100 k-points): from 4 s (bands at 8 k-points) to 13 s (bands at 239 k-points) on 4 vCPUs (AMD EPYC), summing to 58 s.", "Gaussian-process model of a hybrid's correction to the bands, 3 runs: 1 to 2 s each on 4 vCPUs (AMD EPYC), summing to 5 s.", "Our DFT code, HSE06 single point with band energies, 2 runs (4 atoms, 49 k-points, light settings): 64 s (bands at 20 k-points) and 88 s (bands at 28 k-points) on 16 vCPUs (AMD EPYC).", "BoltzTraP2, band interpolation and Boltzmann transport (4 atoms, 4 bands, 433 irreducible k-points): 6 s on 4 vCPUs (AMD EPYC).", "BoltzTraP2, band interpolation and search for valleys (4 atoms, 4 bands, 433 irreducible k-points): 4 s on 4 vCPUs (AMD EPYC).", "Together these used 46 vCPU-minutes."]}}